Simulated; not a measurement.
{"formula": "Ru2TiSi", "space_group": "Fm-3m", "property": "refractive index and optical absorption", "method": {"name": "r²SCAN by independent particles, moved to HSE06's gap, without excitons, local fields, phonons or spin–orbit coupling", "program": "dft", "known_error": "In our tests on 54 crystals with direct gaps over 1.2 eV, it missed the refractive index measured below the gap by 3% on average, while Abbe numbers were about a quarter too high, and absorption near the edge was often only half the measured."}, "notes": ["The onsets share the error of HSE06's gap. In our tests on 13 compounds of Ru, Rh or Os without moments, to which it gave under 2.3 eV, HSE06's gap was always wider than the measured one, by 0.35 eV on average.", "The remaining notes are on the crystal's structure and ground state.", "In an intermetallic compound, boride, carbide or silicide of a transition metal, the gap in r²SCAN can be too wide as well as too narrow."], "caution": "Some of these results are doubtful; see the notes after them.", "structure": {"cell": {"a": 5.96}, "sites": [["Ru", "8c", 0.25, 0.25, 0.25], ["Ti", "4a", 0, 0, 0], ["Si", "4b", 0.5, 0.5, 0.5]], "relaxed_in": "r²SCAN", "starting_structure": "a calculated one from the Materials Cloud three-dimensional crystals database, as copied in the data set Massive Atomic Diversity"}, "values": {"refractive_index_at_long_wavelengths": 4.68, "electronic_permittivity": 21.9, "refractive_index_at_589_nm": 5.87, "abbe_number": null, "onset_of_direct_absorption_at_1_per_μm_eV": 1.25, "onset_above_band_gap_eV": 0.52, "onset_of_direct_absorption_at_10_per_μm_eV": 2.02, "direct_absorption_at_589_nm_per_μm": 14, "efficiency_of_an_ideal_solar_cell_0.5_μm_thick_by_direct_absorption_percent": 15.1}, "ground_state": {"method": "r²SCAN", "program": "dft", "energy_above_hull_meV_per_atom": 0, "magnetic_order": "none"}, "notes_on_the_results": {"notes": ["Every transition is moved up by 0.55 eV, which makes the least direct gap 1.25 eV, as in HSE06. The band gap in HSE06 is 0.73 eV, and without phonons nothing is absorbed between the two.", "The transition across r²SCAN's least direct gap, at Γ, is allowed: its Kane energy 2|p|²/m is 2.9 eV, as a mean over polarisations. Several states lie at each end, and the Kane energy is summed over those at one end.", "Up to 8 eV, the mean ε₂, smoothed, has peaks of 33 at 3.3 eV and 36 at 4.4 eV.", "Light of 589 nm lies above the direct gap, so the index there is the real part of a complex one, which we haven't tested and which can change fast with the wavelength. The index rises by 0.4439 from 656 to 486 nm, for an Abbe number of 11.0, which doesn't count, since the crystal absorbs at or near those wavelengths.", "Sunlight (AM1.5G) offers 59.0 mA/cm² above the band gap of 0.73 eV, of which a film 500 nm thick on a mirror, with no reflection at its front, absorbs 37.2. With only the radiative loss of a perfect absorber with that gap, a film's efficiency would be 15.1%. That counts only direct absorption. With so indirect a gap a real film also absorbs with a phonon's help, as silicon does, and could be far more efficient."]}, "run_times": {"this_property": ["HSE06 single point with band energies (4 atoms, 7×7×7 k-mesh, bands at 1 k-point): 8 s on 16 vCPUs (AMD EPYC).", "r²SCAN single point with independent-particle optics, 2 runs (4 atoms, 9×9×9 k-mesh): 6 s (1 k-point for the optics, 21 empty bands) and 20 s (28 empty bands) on 4 vCPUs.", "Together these used 3.9 vCPU-minutes."]}}